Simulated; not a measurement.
{"formula": "Cs2Pt3NpS6", "space_group": "Fmmm", "property": "Mössbauer parameters", "of": {"nucleus": "237Np"}, "method": {"name": "r²SCAN+rVV10", "program": "dft", "known_error": "In our tests its isomer shifts missed 6 measured ones by 6 mm/s on average, of a range of 92."}, "notes": ["The parameters are for atoms at rest. They are calculated with harder PAW data than usual. Velocities are for the γ ray of 59.54 keV. The coupling is eQVzz, for the ground level's tabulated quadrupole moment Q of +3886 mb (Stone, IAEA, INDC(NDS)-0833, 2021).", "The isomer shift is against NpAl₂, from the density at the nucleus by a straight line that is fitted to the measured shifts of 6 sites. So few sites, of which only one is in a metal, make the known error itself unsure. The one of Np(VI) was missed by 16 mm/s when it was left out of the fit. We haven't compared this nucleus's calculated couplings with measured ones.", "Spin–orbit coupling is left out, which can move the gradients at and beside Pt and Np. In our tests it moved some heavy elements' by next to nothing, and Bi's in Bi₂Se₃ by over half.", "The gradients are those of the magnetic state, whose order, uneven filling of the orbitals or slight distortion can give a site a gradient or an asymmetry that the structure's symmetry forbids.", "The remaining notes are on the crystal's structure and ground state.", "A partly filled 5f shell has several states in r²SCAN, and a calculation can end in one that is up to 0.1 eV per atom above the lowest, with another gap and another ranking of the magnetic orders.", "The ground state's moments on neptunium are the spins alone, without the orbital moments that spin–orbit coupling brings. The real moments on neptunium, and their order, may be quite different, or they may vanish.", "r²SCAN puts the filled 5f levels of neptunium too high and the empty ones too low, so the real gap may be much wider than r²SCAN's.", "With spin–orbit coupling a gap in r²SCAN+rVV10 is usually too narrow, so it needn't be nearer the real one than the gap without.", "r²SCAN+rVV10 can choose the wrong magnetic order, or give one to a crystal that really has none."], "structure": {"cell": {"a": 9.731, "b": 14.958, "c": 17.008}, "sites": [["Cs", "8f", 0.25, 0.25, 0.25], ["Cs", "8h", 0, 0.1975, 0], ["Pt", "8g", 0.3317, 0, 0], ["Pt", "16n", 0.1649, 0, 0.1594], ["Np", "8i", 0, 0, 0.3294], ["S", "16m", 0, 0.1068, 0.1974], ["S", "32p", 0.1894, 0.1068, 0.4]], "relaxed_in": "r²SCAN+rVV10", "starting_structure": "a guess, made by putting other elements into another crystal's structure, and relaxing or resizing it with learned potentials"}, "values": {"sites": {"Np": {"isomer_shift_mm_per_s": -1, "quadrupole_coupling_mm_per_s": null}}}, "ground_state": {"method": "r²SCAN+rVV10", "program": "dft", "energy_above_hull_meV_per_atom": 0, "magnetic_order": "antiferromagnetic"}, "notes_on_the_results": {"notes": ["At Np the calculation gives a quadrupole coupling eQVzz of −16.21 mm/s, from Vzz = −8.29 along b and η = 0.49, with Vzz in 10²¹ V/m².", "No quadrupole coupling is given as a value, since the f shell may be partly filled, and this calculation can't be relied on for which of its orbitals are filled.", "No hyperfine field is given, since at Np it usually comes mostly from the 5f electrons' orbital moment, which needs spin–orbit coupling."]}, "run_times": {"this_property": ["r²SCAN+rVV10 single point with electric field gradients (24 atoms, 72 k-points, spin-polarised, 800 eV cutoff): 6.7 min on 16 vCPUs (Intel Xeon)."]}}